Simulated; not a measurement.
{"formula": "ZnSnAsP", "space_group": "I2_12_12_1", "property": "point defect", "of": {"defect": "interstitial H"}, "method": {"name": "r²SCAN supercell at one k-point, searched from several starting structures in PBEsol, corrected for its size, and set against HSE06's band edges", "program": "VASP 6.6.1, with our DFT code for the band edges and the permittivity, and pydefect 0.10.1 for the correction", "known_error": "Hydrogen's levels were 0.07 eV from measured ones on average in eight semiconductors; formation energies were 0.5 eV off for Schottky and Frenkel pairs, nearly all in halides, and a like calculation of neutral oxygen vacancies was 0.8 eV off."}, "notes": ["Charges from +1 to −3 were calculated, in a supercell of 48 atoms whose images lie 10.8 Å apart. There, at one mean-value k-point, away from Γ, VASP relaxed 16 defect structures with PBEsol, and then, with r²SCAN, the best at each charge that the defect held. A relaxation stops, often at its first step in the second functional, once it is predicted to gain under 4 meV more in the first or 8 meV in the second, and that gain is counted. One that runs out of steps may have up to 50 meV left. The size correction (after Kumagai and Oba) uses a static permittivity of 14.1 to 14.3 by axis.", "H₂ is taken as no richer than at 1000 K and 1 bar, and all else is at 0 K.", "Only its likeliest places were calculated, so a lower one may have been missed. Only the nearest neighbours are listed, so longer bonds may be left out."], "caution": "Some of these results are doubtful; see the notes after them.", "values": {"host_band_gap_eV": 1.14, "stable_charges": [1, -1], "transition_levels": [{"charges": "+1/-1", "above_valence_band_eV": 0.98, "below_conduction_band_eV": 0.16}], "formation_energy_with_fermi_level_at_valence_band_top_eV": {"+1": 0.86, "-1": 2.83}, "formation_energy_with_fermi_level_in_mid_gap_eV": 1.43, "growth_for_these_energies": {"favours_the_defect": "most", "chemical_potentials_from_elements_at_0_K_eV": {"H": -0.71}, "in_equilibrium_with": ["H₂ gas at 1000 K and 1 bar"]}}, "structure": {"cell": {"a": 5.737, "b": 5.766, "c": 11.557}, "sites": [["Zn", "4c", 0, 0.25, 0.1164], ["Sn", "4c", 0, 0.25, 0.6236], ["As", "4a", 0.779, 0, 0.25], ["P", "4b", 0.25, 0.0169, 0]], "relaxed_in": "r²SCAN", "starting_structure": "a calculated one, made by putting other elements into a structure from the Materials Project or the Crystallography Open Database and relaxing it with the learned potential PET-OMat"}, "ground_state": {"method": "r²SCAN", "program": "our DFT code", "energy_above_hull_meV_per_atom": 5, "magnetic_order": "none"}, "notes_on_the_results": {"notes": ["Aligned by the mean electrostatic potential, HSE06's valence-band top lies 0.22 eV below r²SCAN's, and its conduction-band bottom 0.17 eV above r²SCAN's, whose gap is 0.75 eV with the supercell's settings. These values leave out spin–orbit coupling, which narrows the ground state's gap by 0.06 eV. Unless it is said below, a deep level stays put while those edges move, so its depth changes by that edge's shift.", "The level (+1/−1) takes more than one electron at once (negative U), and there the charge 0 lies 0.15 eV higher by a hydrogen-like estimate.", "At a charge of +1, it has 1 P at 1.43 Å. At a charge of −1, it has 2 Sn at 2.04 Å.", "With the Fermi level at the valence-band top, the formation energy is 5.05 eV at a charge of −2 and 7.45 eV at −3. By these runs those charges are never stable, and in a larger cell the defect may not keep them.", "The remaining notes are on the crystal's structure and ground state.", "At its size, the gap in r²SCAN is typically 20 to 40% too narrow, by our tests, and can be under half the real one."]}, "run_times": {"this_property": ["Our DFT code, r²SCAN single point (8 atoms, 48 k-points): 7 s on 4 vCPUs (AMD EPYC).", "Our DFT code, HSE06 single point with band energies (8 atoms, 75 k-points, bands at 1 k-point): 56 s on 16 vCPUs (AMD EPYC).", "Our DFT code, r²SCAN single point with band energies (8 atoms, 5×5×5 k-mesh, bands at 4 k-points): 12 s on 4 vCPUs (AMD EPYC).", "Our DFT code, r²SCAN DFPT Γ-point phonons, permittivity and Born charges with their ground state (8 atoms, 200 k-points, further k-points of its own for the field's response): 6.9 min on 16 vCPUs (AMD EPYC).", "pydefect, finite-size charge corrections, 18 runs: 2 to 6 s each on 4 vCPUs, summing to 49 s.", "Its runs, timed or not, include those on the perfect crystal, and any on an element, but not those behind its hull of competing phases."]}}